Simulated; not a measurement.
{"step": "H2O* + Cl* → HCl* + OH*", "face": "CoAl(110)", "about": "Part of a network of reactions for the thermal atomic layer deposition of CoAl on itself. The slab was cut from the crystal at rev-vdW-DF2's lattice (a = 2.839 Å), and is 6.2 Å thick, with its lowest 50% of atoms held and Al and Co outermost. It's the face that NiAl and RhAl have lowest in rev-vdW-DF2, and its surface energy is 5% above that of CoAl's own lowest, (210), at the middle of the film's range of chemical potentials. In rev-vdW-DF2's tests of this slab with Cl, CO and an adatom, a finer k-mesh than the energies' moved an energy of adsorption by up to 0.02 eV (0.8%), a wider cell (where the site was the same) by 0.006 eV (0.3%), and more held layers by 0.04 eV (1.9%), where the percentages are of those energies' mean size. The clean slab has no moment in rev-vdW-DF2, but r²SCAN+rVV10 has a magnetic state that is 41 meV an atom lower, which isn't used.", "method": "Plane-wave PAW DFT in our DFT code. rev-vdW-DF2 made the structures and vibrations, from starts that learned potentials proposed, and r²SCAN+rVV10, optB88-vdW and RPBE are single points on those structures. optB88-vdW is close kin to rev-vdW-DF2, so their agreement shows little, and RPBE has no dispersion, so it binds large fragments too weakly. A star marks what is adsorbed. Each fragment is alone in its cell on a clean face, where a film that grows is crowded and rough. Energies are electronic, with no zero-point energy unless they say so. The slab is Al32Co32, with its lowest 32 atoms held, in a cell of 0.91 nm² by 22.5 Å, with a dipole correction. Its k-mesh is 2×2 shifted for structures and 3×3 shifted for energies, which are extrapolated from a Gaussian smearing of 0.2 eV. Each energy had a search for lower electronic states. rev-vdW-DF2's also tested for a magnet, and the other methods have spin only where it found one. Wavenumbers are with the slab held still, so by the reduced mass the stretch of a bond to one of its atoms is too low, by up to about half where that atom is much the lighter. Reactants and products are each at their lowest found, and apart, from runs that aren't among those timed here. Atoms count as bonded within 1.22 times the sum of their covalent radii plus 0.1 Å, and hollows of different stacking aren't told apart.", "search": "The learned potential PET-MAD began 18 scans and 40 guesses with the bonds half made, and refined the lowest, which it also tried at 24 other places. Another learned potential climbed from 32 copies of the lowest tops. DFT tried 3 of the lowest paths, and a lower one may exist. Moves between sites and conformers are taken to be faster than the step. One calculator jumped between all these structures, which is the likely cause of any warning on its trajectory's energy.", "known_errors": ["Against 15 barriers of small molecules on Ru, Rh, Ir and NiAl, derived from measurements (three are those of functionals that match molecular beams, one of them RPBE), the mean absolute error was 0.41 eV (46% of the mean size) in rev-vdW-DF2, 0.50 (55%) in r²SCAN+rVV10, 0.35 (39%) in optB88-vdW and 0.16 (18%) in RPBE. On average rev-vdW-DF2 put the 7 from the gas 0.56 eV (77%) too low, the 5 splittings on the surface 0.29 eV (31%) too low and the 3 recombinations 0.28 eV (22%) too high. In rev-vdW-DF2, 29 differences between them of over 0.2 eV (0.87 on average) were 58% off, and 86% had the right sign. So rev-vdW-DF2 missed our pass mark (0.2 eV and 25%, with differences under 50% off and 85% right in sign). RPBE met it. Trends between faces are barely tested. No measured case had a halogen, a precursor or a large ligand, or was on Mo or a silicide.", "A random 162 steps were searched again on PET-MAD alone, about three times as hard and from another seed. In rev-vdW-DF2 its top was over 0.1 eV lower (about 14% of a typical barrier) in 24, and that much higher in 11. Only 10 of the lower ones were converged saddles that lead to the products, and those were at most 0.5 eV lower.", "As a test of the program alone, VASP made r²SCAN+rVV10 single points on the same structures for 1099 steps of smaller fragments without spin. Its barriers differed from our DFT code's by a mean 0.004 eV (0.6% of their mean size), and by at most 0.03."], "outcome": "The top is a saddle that was converged on DFT's forces, with a negative curvature along its mode. DFT relaxations from its two sides gave the structures before and after it. Those could stop at 0.05 eV/Å, so either may be a shelf and no true minimum.", "top_above_the_reactants_eV": {"r²SCAN+rVV10": 0.98, "optB88-vdW": 0.97, "RPBE": 1.14}, "reaction_energy_eV": {"rev-vdW-DF2": 0.87, "r²SCAN+rVV10": 0.86, "optB88-vdW": 0.81, "RPBE": 0.84, "range": "0.06 eV, 7% of their mean size (0.06 eV without RPBE)", "signs": "agree"}, "rates": {"about": "By transition-state theory, at kT/h over the highest in free energy of the top and the two sides, with no tunnelling, diffusion or count of equivalent paths. Where two fragments meet, a constant is per site, and is to be multiplied by both coverages. The adsorbate's atoms vibrate harmonically on a rigid slab, with imaginary modes and those under 50 cm⁻¹ raised to that, which understates the entropy of what is loosely bound.", "°C": [200, 300, 400], "forward": {"rev-vdW-DF2_zero_point_change_to_the_top_eV": -0.11, "rev-vdW-DF2_prefactor_over_the_top_at_300_°C_per_s": "3.5e+12", "log10_rate_constant_per_s": {"rev-vdW-DF2": [2.9, 4.6, 5.8], "r²SCAN+rVV10": [3.2, 4.9, 6.0], "optB88-vdW": [3.3, 5.0, 6.1], "RPBE": [1.5, 3.5, 4.8], "range": [1.8, 1.5, 1.3], "range_without_RPBE": [0.4, 0.4, 0.3]}}, "backward": {"rev-vdW-DF2_zero_point_change_to_the_top_eV": 0.0, "rev-vdW-DF2_prefactor_over_the_top_at_300_°C_per_s": "2.2e+12", "log10_rate_constant_per_s": {"rev-vdW-DF2": [10.7, 11.0, 11.2], "r²SCAN+rVV10": [11.0, 11.2, 11.4], "optB88-vdW": [10.5, 10.8, 11.1], "RPBE": [9.1, 9.6, 10.1], "range": [1.9, 1.6, 1.3], "range_without_RPBE": [0.5, 0.4, 0.3]}}}, "in_rev-vdW-DF2": {"apart": {"H2O*": "O to 1 Al", "Cl*": "Cl to 1 Al and 2 Co", "HCl*": "no bond to the slab", "OH*": "O to 1 Al and 2 Co"}, "along_the_path": {"before": {"eV_against_the_top_on_the_structures_mesh": -0.87, "parting_O1–H3_Å": 1.0, "forming_H3–Cl4_Å": 2.12, "bonded": "O to 1 Co; Cl to 1 Al and 1 Co"}, "top": {"eV_against_the_top_on_the_structures_mesh": 0.0, "parting_O1–H3_Å": 2.65, "forming_H3–Cl4_Å": 1.31, "bonded": "O to 2 Al and 1 Co; Cl to 1 Co"}, "after": {"eV_against_the_top_on_the_structures_mesh": -0.1, "parting_O1–H3_Å": 4.01, "forming_H3–Cl4_Å": 1.31, "bonded": "O to 2 Al and 1 Co; Cl to 1 Co"}}, "at_the_top": {"bonds_to_the_slab_Å": {"O1–Al(s)": [1.94, 2.22], "O1–Co(s)": [2.05], "Cl4–Co(s)": [2.4]}, "own_bonds_Å": {"O1–H2": 0.98, "H3–Cl4": 1.31}, "bader_charge_e": -0.85, "bader_charges_e": {"O1": -1.39, "H2": 0.56, "H3": 0.26, "Cl4": -0.29}, "work_function_eV": {"clean": 5.0, "with_it": 4.16}, "d_band_centre_of_the_bonded_atoms_when_clean_eV": -0.72, "largest_move_of_a_slab_atom_Å": 0.12, "wavenumbers_cm-1": "153i 66 79 114 134 257 368 488 511 668 2591 3566", "structure_Å": "O1 0.00 0.00 1.30; H2 -0.18 0.48 2.13; H3 -1.57 -1.59 2.73; Cl4 -2.80 -1.76 2.31; Al(s) 1.34 0.59 0.03; Al(s) -0.30 -1.73 -0.05; Co(s) -1.22 0.68 -0.20; Co(s) -2.80 -1.73 -0.08"}}, "run_times": ["a search for a fragment's poses with the learned potential PET-MAD (67 atoms): 130 s on 16 vCPUs (AMD EPYC).", "a search for a step's saddles with the learned potential PET-MAD (68 atoms): 1,824 s on 16 vCPUs (AMD EPYC).", "rev-vdW-DF2 search for a saddle and its ends in our DFT code, with the learned potential PET-MAD choosing the steps, 2 runs (68 atoms): 184 to 788 s each on 16 vCPUs (AMD EPYC).", "rev-vdW-DF2 relaxation of a slab in our DFT code (64 atoms): 17 s on 16 vCPUs (AMD EPYC).", "rev-vdW-DF2 single point on a slab in our DFT code, with a search for lower electronic states, 3 runs (64 to 68 atoms): 11 to 570 s each on 16 vCPUs (AMD EPYC, Intel Xeon).", "r²SCAN+rVV10 single point on a slab in our DFT code, with a search for lower electronic states, 2 runs (64 to 68 atoms): 62 to 119 s each on 16 vCPUs (AMD EPYC, Intel Xeon).", "optB88-vdW single point on a slab in our DFT code, with a search for lower electronic states, 2 runs (64 to 68 atoms): 23 to 31 s each on 16 vCPUs (AMD EPYC).", "RPBE single point on a slab in our DFT code, with a search for lower electronic states, 2 runs (64 to 68 atoms): 15 to 31 s each on 16 vCPUs (AMD EPYC).", "searches for saddles and their ends with a learned potential, and not DFT (68 atoms): 30 s on one shared H100.", "rev-vdW-DF2 force constants of an adsorbate by finite differences in our DFT code (68 atoms): 244 s on 16 vCPUs (AMD EPYC)."]}